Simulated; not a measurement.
{"formula": "W2MoSe2S4", "space_group": "P3m1", "property": "refractive index and optical absorption", "method": {"name": "r²SCAN+rVV10 by independent particles, moved to HSE06's gap, without excitons, local fields, phonons or spin–orbit coupling", "program": "dft", "known_error": "In our tests on 54 crystals with direct gaps over 1.2 eV, it missed the refractive index measured below the gap by 3% on average, while Abbe numbers were about a quarter too high, and absorption near the edge was often only half the measured."}, "notes": ["Local fields would lower the index and the absorption most for light polarised perpendicular to its layers. In our tests on four layered semiconductors, that index less the one within the layers was 0.2 to 0.6 too high, so a large birefringence may be half the real one, and a small one many times too small or of the wrong sign. If p, d or f levels of W form a band edge, spin–orbit coupling mixes them, which can brighten a weak or forbidden transition, though not one that parity forbids, and can shrink the spread between polarisations.", "The onsets share the error of HSE06's gap. In our tests on 150 semiconductors to which it gave 1 to 4 eV, HSE06 missed the measured gap by 0.3 eV on average, and was up to about 1 eV too narrow in ionic ones.", "The remaining notes are on the crystal's structure and ground state.", "With spin–orbit coupling a gap in r²SCAN+rVV10 is usually too narrow, so it needn't be nearer the real one than the gap without."], "caution": "Some of these results are doubtful; see the notes after them.", "values": {"refractive_index_at_long_wavelengths": 3.39, "electronic_permittivity": 11.5, "refractive_index_at_589_nm": 4.18, "refractive_index_at_589_nm_by_polarisation": {"across c": 4.63, "along c": 3.11}, "birefringence_at_long_wavelengths": 0.756, "birefringence_at_589_nm": 1.516, "abbe_number": null, "onset_of_direct_absorption_at_1_per_μm_eV": 1.92, "onset_above_band_gap_eV": 0.92, "onset_of_direct_absorption_at_10_per_μm_eV": 2.13, "direct_absorption_at_589_nm_per_μm": 9.2, "efficiency_of_an_ideal_solar_cell_0.5_μm_thick_by_direct_absorption_percent": 11.6}, "structure": {"cell": {"a": 3.212, "c": 19.625}, "sites": [["W", "1a", 0, 0, 0], ["W", "1a", 0, 0, 0.3575], ["Mo", "1b", "1/3", "2/3", 0.6734], ["Se", "1b", "1/3", "2/3", 0.0865], ["Se", "1b", "1/3", "2/3", 0.9135], ["S", "1a", 0, 0, 0.5948], ["S", "1a", 0, 0, 0.752], ["S", "1b", "1/3", "2/3", 0.2786], ["S", "1b", "1/3", "2/3", 0.4364]], "relaxed_in": "r²SCAN+rVV10", "starting_structure": "a calculated one from the Alexandria database"}, "ground_state": {"method": "r²SCAN+rVV10", "program": "dft", "energy_above_hull_meV_per_atom": 41, "magnetic_order": "none"}, "notes_on_the_results": {"notes": ["Every transition is moved up by 0.26 eV, which makes the least direct gap 1.00 eV, as in HSE06. That is also its band gap.", "The transition across r²SCAN+rVV10's least direct gap, at H, is forbidden or nearly so: its Kane energy 2|p|²/m is under 0.01 eV. The first transition at that point whose mean Kane energy is 1 eV or more lies 0.94 eV higher.", "Direct absorption that is under 1 per μm, but can still matter in a thick piece, begins at the least direct gap of 1.00 eV.", "Some polarisation reaches 1 per μm at 1.91 eV, and at 2.40 eV all of them do, a spread of 0.49 eV. By axis, it is first reached at 1.91 eV across c and 2.40 eV along c.", "Up to 8 eV, the mean ε₂, smoothed by 0.1 eV, has peaks of 17 at 3.2 eV and 13 at 6.1 eV.", "Light of 589 nm lies above the direct gap, so the index there is the real part of a complex one, which we haven't tested and which can change fast with the wavelength. The mean index rises by 0.3797 from 656 to 486 nm, for an Abbe number of 8.4, which doesn't count, since the crystal absorbs at or near those wavelengths.", "Sunlight (AM1.5G) offers 48.1 mA/cm² above the band gap of 1.00 eV, of which a film 500 nm thick on a mirror, with no reflection at its front, absorbs 18.3. With only the radiative loss of a perfect absorber with that gap, a film's efficiency would be 11.6%.", "Spin–orbit coupling, which is left out, narrows the least direct gap by 0.29 eV, and may move the onsets by as much. The absorption at 589 nm could then be much stronger.", "The remaining notes are on the crystal's structure and ground state.", "Another structure of this formula, one from the Materials Project in space group P-6m2, lies 6 meV per atom below the crystal.", "At its size, the gap in r²SCAN+rVV10 is typically 20 to 40% too narrow, by our tests, and can be under half the real one."]}, "run_times": {"this_property": ["HSE06 single point with band energies (9 atoms, 144 k-points, bands at 3 k-points): 48 s on 16 vCPUs (AMD EPYC).", "HSE06 single point (9 atoms, 144 k-points): 21 s on 16 vCPUs (AMD EPYC).", "r²SCAN+rVV10 single point with independent-particle optics (9 atoms, 225 k-points, 99 bands, k·p interpolation between the k-points): 46 s on 4 vCPUs (AMD EPYC).", "r²SCAN+rVV10 single point with independent-particle optics (9 atoms, 225 k-points, 1 k-point for the optics, 29 empty bands): 37 s on 4 vCPUs (AMD EPYC).", "Together these used 24 vCPU-minutes."]}}